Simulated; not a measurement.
{"formula": "LiAgPdBr6", "space_group": "P-31c", "property": "relaxed structure and formation energy", "method": {"name": "r²SCAN+rVV10", "program": "dft"}, "notes": ["A learned potential took the relaxation's first steps, and DFT finished it. No distortion of lower symmetry was looked for, except any that an order of spins or orbitals brings, so the crystal may be unstable against one.", "The hull is built from a list of measured and predicted phases of these elements, in the same method. Most of those were relaxed by a learned potential and then loosely by DFT, which in a few left the potential's cell as it was.", "In our tests the cohesive energies of 22 transition metals missed by 0.4 eV per atom on average, and a compound carries its elements' errors in proportion.", "The formation energy is relative to bcc Li, fcc Ag, fcc Pd (ferromagnetic in r²SCAN+rVV10, unlike the real metal; the moments lower that metal by about 10 meV per Pd atom) and solid Br₂.", "Our list of phases has no other structure of this formula, so none was compared.", "r²SCAN+rVV10 puts Cu's and Ag's filled d levels too high, so such a compound's gap is typically 1 to 2 eV too narrow, and can close."], "caution": "Some of these results are doubtful; see the notes after them.", "values": {"formation_energy_eV_per_atom": -0.647, "energy_above_hull_meV_per_atom": 15, "cohesive_energy_eV_per_atom": 2.66, "band_gap_eV": 0.59, "gap_is_direct": false, "least_direct_gap_eV": 0.74, "density_g_per_cm3": 5.18, "volume_Å3_per_atom": 24.95, "magnetic_order": "none", "dimensions_of_bonding": 3, "is_polar": false, "nearest_neighbours_Å": {"Pd–Br": 2.5, "Li–Br": 2.66, "Ag–Br": 2.79}, "neighbours": {"Li": "6 Br at 2.66 Å [LiBr₆ octahedron, angles 82 to 93°]", "Ag": "6 Br at 2.79 Å [AgBr₆ octahedron]", "Pd": "6 Br at 2.50 Å [PdBr₆ octahedron]", "Br": "1 Pd at 2.50 Å, 1 Li at 2.66 Å and 1 Ag at 2.79 Å"}, "shortest_distances_of_other_pairs_Å": {"Li–Pd": 3.78}, "lowest_mixture_of_other_formulas": [{"formula": "Ag2PdBr6", "space_group": "R-3", "share_of_atoms": 0.5, "formation_energy_eV_per_atom": -0.377, "structure_is_from": "our own calculations"}, {"formula": "Li2PdBr6", "space_group": "P-31m", "share_of_atoms": 0.5, "formation_energy_eV_per_atom": -0.948, "structure_is_by_analogy": true}], "energy_above_that_mixture_meV_per_atom": 15}, "structure": {"cell": {"a": 6.556, "c": 12.067}, "sites": [["Li", "2c", "1/3", "2/3", 0.25], ["Ag", "2b", 0, 0, 0], ["Pd", "2d", "2/3", "1/3", 0.25], ["Br", "12i", 0.0187, 0.3606, 0.6297]], "relaxed_in": "r²SCAN+rVV10", "before_relaxation": {"source": "a calculated one from the Alexandria database", "space_group": "P-31c", "cell": {"a": 6.67, "c": 12.3}, "sites": [["Li", "2c", "1/3", "2/3", 0.25], ["Ag", "2b", 0, 0, 0], ["Pd", "2d", "2/3", "1/3", 0.25], ["Br", "12i", 0.0199, 0.363, 0.6306]]}}, "notes_on_the_results": {"notes": ["With a gap as narrow as this crystal's, r²SCAN+rVV10 can put the wrong valley lowest, as it does in Ge.", "Through its 6 Br, Li shares edges with 3 Pd, and corners with 6 Ag. Through its 6 Br, Ag shares corners with 6 Li and 6 Pd. Through its 6 Br, Pd shares edges with 3 Li, and corners with 6 Ag.", "No moments survive from a start with parallel spins.", "The band gap is indirect, from Γ to a point near k = (0.37, −0.17, 0.37). The least direct gap lies at a point near k = (0.46, −0.21, 0.33). Here k is in the reciprocal axes of the conventional cell."], "on_the_method": {"known_error": "On compounds with a large volume per atom in our tests, it missed measured formation enthalpies by 0.06 eV per atom and volumes by 1.7% on average. Its competing phases and elements may have used any of our builds. Put on one zero, their energies agreed within 0.13 meV per atom in nine of ten, but about one magnetic run in fifty ended in another state."}}, "run_times": {"relaxation_and_ground_state": ["The learned potential PET-MAD, first guess at the structure, which DFT may not use (18 atoms): 13 s on 4 vCPUs (Intel Xeon).", "r²SCAN+rVV10 single point (18 atoms, 32 k-points, spin-polarised): 28 s on 4 vCPUs (Intel Xeon).", "r²SCAN+rVV10 single point, 2 runs (18 atoms): 6 s (108 k-points) and 8 s (144 k-points) on 16 vCPUs (Intel Xeon).", "r²SCAN+rVV10 relaxation (18 atoms, 48 k-points, 5 steps): 20 s on 16 vCPUs (Intel Xeon).", "r²SCAN+rVV10 single point with band energies, 3 runs (18 atoms, 75 k-points): from 8 s (bands at 52 k-points) to 12 s (bands at 21 k-points) on 16 vCPUs, summing to 30 s.", "Together these used 20 vCPU-minutes."]}}